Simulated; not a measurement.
{"material": "amorphous Si₇₈La₂₂ oxynitride with 47% N", "family": "silicate glasses and oxynitrides", "design": {"base": "Si", "second": "La", "second_percent": 22, "third": null, "third_percent": 0, "fourth": null, "fourth_percent": 0, "nitrogen": 47}, "nominal_atomic_percent": {"La": 8.69, "N": 28.43, "O": 32.05, "Si": 30.83}, "method": "One cell of this glass, which learned potentials quenched from the melt and DFT then relaxed. One cell's values scatter about the glass's. Springs kept the hot anions from pairing. So fast a quench leaves more disorder than a real glass has, and the composition may really crystallise or unmix. VASP then calculated the cells in r²SCAN+rVV10 at one k-point, without spin. A cell counts as relaxed if no force is over 0.15 eV/Å. A learned potential proposes how the ions follow a strain or a field, and directions in which it slides are pinned. That can leave one cell's modulus a fifth too high. The moduli are Voigt's averages, an upper bound. Neighbours are counted within 1.32 times the cation's usual distance to its three nearest anions, and their means are over the cations. The mean bond length averages each kind of bond's median. The formation energy is from the elements' crystals and molecules, whose runs had their own cutoff and k-meshes, with no correction. The electrons' responses are plain r²SCAN's. The spectrum is of independent electrons on a finer mesh, with the empty bands raised by HSE06's shift. Tauc's line is fitted where α is 30,000 to 200,000 per cm, and no gap is given where it ends well below the cells' lowest transitions. The index is at 633 nm, from ε∞ in a finite field, with that spectrum's dispersion.", "check_against_measurements": {"summary": "Against measurements on dense films and bulk glasses of oxides and oxynitrides, this method's mean error, and its root-mean-square error in a change, were: density 1% low and 5% (45 cases); Young's modulus 18% low and 21% (29 cases); index 1% high and 3% (34 cases); dielectric constant κ 3% low and 37% (76 cases); Tauc gap 13% low and 23% (31 cases, and 1 with no value). Over amorphous materials of all sorts, they were 1% high and 2% for 50 bond lengths, and 1% high and 13% for 53 coordination numbers. No formation energy or thermal conductivity was compared.", "properties": {"density": {"bar": "met", "least_change_taken_as_resolved": "12%"}, "Young's modulus": {"bar": "missed, with an error in a change of 21% (23% among films), against a bar of 11% and 64% for predicting no change", "least_change_taken_as_resolved": "26%"}, "refractive index": {"bar": "missed, with an error in a change of 4.1% among films, against a bar of 3.5% and 19% for predicting no change", "least_change_taken_as_resolved": "7%"}, "dielectric constant κ": {"bar": "missed, with an error in a change of 37% (45% among films), against a bar of 15% and 90% for predicting no change", "least_change_taken_as_resolved": "45%"}, "Tauc gap": {"bar": "missed, with an error in a change of 23%, against a bar of 9% and 39% for predicting no change", "least_change_taken_as_resolved": "26%"}, "mean bond length": {"bar": "missed, with an error in a change of 2.7% among films, against a bar of 2% and 22% for predicting no change", "least_change_taken_as_resolved": "4%"}, "mean coordination number": {"bar": "missed, with an error in a change of 13% (15% among films), against a bar of 10% and 69% for predicting no change", "least_change_taken_as_resolved": "17%"}}}, "atoms_in_the_cell": {"La": 9, "N": 29, "O": 34, "Si": 32}, "density_g_per_cm3": 3.712, "youngs_modulus_gpa": 112.163, "mean_coordination": 4.659, "mean_bond_length_angstrom": 1.992, "formation_energy_ev_per_atom": -2.231, "static_dielectric_constant": 10.857, "refractive_index": 1.875, "tauc_gap_ev": 4.526, "bulk_modulus_gpa": 71.648, "shear_modulus_gpa": 45.26, "electronic_dielectric_constant": 3.432, "hse06_gap_between_levels_at_gamma_ev": 4.396, "failures": [], "structure_from_the_learned_potential": {"cubic_cell_side_angstrom": 11.182, "positions_angstrom": {"La": [[6.145, 1.977, 2.716], [4.323, 7.885, 3.262], [9.468, 7.299, 0.052], [5.537, 8.524, 7.394], [0.78, 5.221, 2.704], [0.7, 4.274, 9.724], [0.004, 9.701, 7.998], [6.721, 4.843, 5.306], [1.862, 0.377, 4.009]], "N": [[3.165, 4.844, 2.509], [7.084, 9.826, 0.112], [4.591, 3.299, 4.424], [8.2, 6.323, 4.056], [4.714, 2.6, 9.127], [0.214, 8.875, 0.13], [4.832, 6.64, 9.16], [9.398, 7.51, 6.178], [9.515, 5.068, 1.614], [5.9, 2.203, 6.568], [5.467, 7.686, 0.454], [2.339, 5.597, 8.322], [1.049, 7.282, 6.452], [1.822, 7.61, 2.055], [1.015, 2.788, 4.481], [2.355, 8.957, 4.4], [6.067, 9.46, 2.811], [4.16, 9.529, 1.0], [8.759, 9.346, 4.052], [7.229, 6.775, 7.702], [6.682, 8.466, 5.237], [2.488, 5.011, 5.399], [10.522, 0.665, 4.317], [7.61, 2.771, 8.778], [3.911, 0.623, 10.885], [2.98, 2.637, 6.709], [6.528, 1.741, 0.054], [9.512, 2.712, 10.939], [2.726, 7.517, 10.552]], "O": [[3.077, 4.94, 10.813], [9.718, 7.292, 8.899], [10.648, 0.692, 8.911], [3.463, 7.462, 6.415], [0.17, 9.782, 3.134], [10.913, 9.724, 5.745], [7.446, 6.496, 1.509], [9.568, 3.127, 5.357], [9.372, 5.057, 7.366], [10.97, 0.419, 0.339], [3.347, 0.525, 8.254], [5.372, 5.051, 0.925], [0.011, 7.4, 3.944], [6.12, 10.694, 7.279], [4.869, 5.903, 4.384], [10.781, 5.379, 5.181], [5.939, 4.546, 7.791], [7.854, 0.65, 1.971], [1.779, 10.48, 9.997], [8.529, 0.596, 10.384], [1.922, 10.868, 1.426], [4.246, 2.893, 0.803], [7.103, 5.756, 10.219], [0.496, 3.66, 0.891], [1.963, 2.551, 9.306], [0.474, 3.759, 6.981], [2.114, 9.704, 7.12], [4.227, 9.46, 9.489], [6.816, 0.145, 4.739], [10.047, 2.774, 2.72], [0.429, 6.275, 0.104], [7.249, 4.121, 3.035], [3.975, 0.69, 2.545], [4.382, 0.691, 5.388]], "Si": [[6.114, 2.92, 8.14], [5.947, 9.243, 1.165], [3.291, 6.141, 9.602], [7.475, 0.191, 0.488], [4.875, 2.012, 10.731], [8.25, 7.82, 4.862], [3.748, 4.73, 4.116], [3.858, 4.471, 1.018], [10.129, 1.113, 10.346], [6.265, 5.873, 8.755], [1.354, 7.603, 0.41], [10.269, 4.276, 6.262], [6.29, 6.235, 0.394], [1.715, 3.49, 5.86], [3.558, 11.088, 1.219], [7.901, 2.29, 10.275], [2.388, 6.166, 6.746], [2.188, 8.547, 6.032], [3.178, 2.158, 8.368], [3.334, 10.847, 9.598], [5.924, 0.509, 6.09], [4.129, 8.424, 10.824], [4.36, 2.327, 5.745], [7.064, 9.761, 4.125], [8.902, 6.698, 7.619], [1.121, 8.462, 3.305], [10.875, 6.999, 5.497], [0.877, 10.405, 0.225], [10.09, 3.495, 1.238], [8.17, 5.429, 2.615], [10.211, 10.22, 4.345], [10.538, 2.289, 4.214]]}}, "structure_relaxed_by_dft": {"cubic_cell_side_angstrom": 11.151, "positions_angstrom": {"La": [[6.118, 1.962, 2.707], [4.313, 7.83, 3.224], [9.411, 7.279, 0.052], [5.51, 8.545, 7.358], [0.78, 5.208, 2.734], [0.673, 4.27, 9.698], [0.043, 9.722, 7.961], [6.728, 4.804, 5.342], [1.883, 0.399, 3.992]], "N": [[3.169, 4.859, 2.506], [7.081, 9.778, 0.101], [4.565, 3.262, 4.4], [8.175, 6.292, 4.078], [4.681, 2.608, 9.118], [0.188, 8.846, 0.125], [4.805, 6.682, 9.172], [9.356, 7.511, 6.181], [9.513, 5.049, 1.648], [5.896, 2.227, 6.558], [5.467, 7.628, 0.479], [2.341, 5.556, 8.283], [1.069, 7.277, 6.429], [1.813, 7.581, 2.045], [1.005, 2.795, 4.462], [2.372, 8.953, 4.365], [6.054, 9.454, 2.788], [4.157, 9.463, 0.969], [8.736, 9.331, 4.063], [7.177, 6.769, 7.669], [6.639, 8.468, 5.207], [2.486, 5.0, 5.369], [10.499, 0.665, 4.369], [7.583, 2.824, 8.761], [3.901, 0.599, 10.854], [2.96, 2.638, 6.695], [6.497, 1.728, 0.047], [9.487, 2.72, 10.901], [2.697, 7.491, 10.507]], "O": [[3.078, 4.92, 10.78], [9.677, 7.187, 8.895], [10.62, 0.696, 8.876], [3.478, 7.443, 6.377], [0.182, 9.793, 3.108], [10.932, 9.637, 5.699], [7.437, 6.444, 1.525], [9.515, 3.134, 5.314], [9.275, 5.03, 7.305], [10.93, 0.425, 0.342], [3.346, 0.532, 8.224], [5.383, 4.974, 0.917], [0.007, 7.411, 3.931], [6.178, 10.694, 7.279], [4.882, 5.876, 4.392], [10.756, 5.395, 5.176], [5.853, 4.564, 7.783], [7.845, 0.637, 1.955], [1.77, 10.445, 9.963], [8.5, 0.604, 10.337], [1.914, 10.823, 1.419], [4.194, 2.857, 0.827], [7.077, 5.721, 10.183], [0.517, 3.64, 0.893], [1.921, 2.532, 9.288], [0.451, 3.757, 6.957], [2.165, 9.701, 7.087], [4.221, 9.423, 9.435], [6.818, 0.181, 4.715], [10.022, 2.727, 2.699], [0.409, 6.25, 0.089], [7.25, 4.074, 3.058], [3.975, 0.644, 2.544], [4.39, 0.672, 5.403]], "Si": [[6.075, 2.943, 8.137], [5.93, 9.205, 1.149], [3.261, 6.124, 9.57], [7.453, 0.183, 0.471], [4.839, 1.997, 10.712], [8.211, 7.806, 4.859], [3.753, 4.713, 4.106], [3.843, 4.445, 1.022], [10.101, 1.126, 10.315], [6.221, 5.886, 8.735], [1.336, 7.579, 0.402], [10.218, 4.274, 6.226], [6.284, 6.181, 0.411], [1.703, 3.49, 5.842], [3.55, 11.017, 1.209], [7.866, 2.302, 10.249], [2.393, 6.148, 6.715], [2.202, 8.538, 5.997], [3.151, 2.163, 8.357], [3.325, 10.805, 9.559], [5.952, 0.536, 6.087], [4.146, 8.339, 10.747], [4.345, 2.316, 5.739], [7.045, 9.756, 4.099], [8.848, 6.672, 7.592], [1.126, 8.462, 3.279], [10.841, 7.027, 5.492], [0.859, 10.37, 0.223], [10.076, 3.479, 1.237], [8.162, 5.396, 2.644], [10.195, 10.194, 4.333], [10.504, 2.279, 4.202]]}}, "run_times": ["melt and quench on the learned potential PET-MAD-S 1.6 (with VASP's single points, to correct its pressure), 6 runs (99 to 104 atoms): 3,085 to 7,212 s each on 4 vCPUs (AMD EPYC, Intel Xeon).", "r²SCAN+rVV10 relaxation in VASP, 6 runs (99 to 104 atoms): 270 to 687 s each on 16 vCPUs (AMD EPYC, Intel Xeon).", "r²SCAN response to a field in VASP, 4 runs (99 to 104 atoms): 1,511 to 1,944 s each on 16 vCPUs (AMD EPYC, Intel Xeon).", "r²SCAN+rVV10 force constants in VASP, 4 runs (99 to 104 atoms): 556 to 1,379 s each on 16 vCPUs (AMD EPYC, Intel Xeon).", "r²SCAN+rVV10 elastic constants in VASP, 6 runs (99 to 104 atoms): 833 to 2,032 s each on 16 vCPUs (AMD EPYC, Intel Xeon).", "HSE06 levels in VASP, 4 runs (99 to 104 atoms): 123 to 256 s each on 16 vCPUs (Intel Xeon).", "r²SCAN optical spectrum in VASP, 4 runs (99 to 104 atoms): 689 to 1,900 s each on 16 vCPUs (AMD EPYC, Intel Xeon)."]}